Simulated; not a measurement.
{"material": "amorphous Si₀.₈Zn₀.₂O₁.₈ on monolayer WSe₂", "family": "amorphous insulators on monolayer channels", "design": {"channel": "WSe2", "host": "Si", "guest": "Zn", "share": 0.2, "nitrogen": 0}, "what": "one periodic stack of amorphous Si₀.₈Zn₀.₂O₁.₈ and monolayer WSe₂, with two interfaces", "formula": "W12Zn10H8O94Se24Si40", "method": "A stack is periodic, with one perfect trigonal prismatic sheet of 12 formula units between the two faces of a film of the insulator. The film was melted and quenched alone by the learned potential PET-MAD, with every mass set to 25 u, and four hydrogens on each face, which extra anions balance (two H₂O in an oxide). Restraints kept it within 21 Å, the anions apart, and each hydrogen on an anion near its face. That potential, with D3's dispersion, laid the sheet on the film and set the stack's height. Then r²SCAN+rVV10 relaxed its atoms for up to about eight steps at Γ, and r²SCAN at one other k-point lined up the sheet and the film's middle by the potentials at their atoms. The insulator's edges are medians over 6 cells of the glass alone, which PET-MAD quenched and r²SCAN relaxed. They are from PBE0 with 1/ε∞ of exact exchange, in one snapshot of PET-MAD's zero-point and 300 K vibrations. The sheet is cut from the 2H crystal, as r²SCAN+rVV10 relaxes that. Its edges are the free sheet's in HSE06, each moved as spin–orbit coupling moves r²SCAN's. The code is our DFT code, but for the crystal, the spin–orbit shifts and the glass's ε∞, which are VASP's.", "check_against_measurements": {"summary": "This method failed its check, against 20 barriers for holes by photoemission on MoS₂ and WS₂ of one or more layers. A change of insulator was 1.31 eV off (root mean square), where 0.5 was allowed and predicting no change gives 1.28. The values were 1.0 eV off, and the worst, one each of TiO₂ and ZnO, 2.5 eV. Three changes of channel on silica were 0.95 eV off, against 0.57. Six conduction edges by internal photoemission were from 0.4 eV too low to 1.4 eV too high. These figures are from before hydrogen was tethered to the anions in the melt. The channel's gap, which the barrier for electrons subtracts, is unchecked, as are the density, the permittivity and the bonds.", "properties": {}}, "caveats": ["The barriers rest on the dipoles of the film's faces, which the potential and the assumed amount of hydrogen set, and the standard errors leave that out. The potential feels no long-range field, and nothing keeps a film unpolarised. So a stack's barriers are for the film's middle, between faces whose own can differ by 2 eV. An insulator that is grown on a sheet may meet it quite differently, and its screening of the sheet's gap isn't included.", "A stack has a gap if r²SCAN gives it over 0.3 eV at its one k-point. The others are averaged in, and the mean is unsound if they are the majority.", "By our own rule, a cell is partly crystallised if its cations' strongest Bragg peak is over half a perfect crystal's. Glassy ones have 0.15 to 0.4 of it, and some lie between.", "The hybrid's gaps of these glasses can miss those of real films by about 2 eV either way. Silica's is 9.9 eV against a measured 8.9 (Afanas'ev and Stesmans, 2000).", "The quick quench leaves defects in some films, such as molecules of water, or silicon with under four anions."], "against_photoemission": "This very pair wasn't compared. In the check's SiO₂ on multilayer WSe₂, the insulator's conduction edge over the channel's valence edge is 0.41 eV below one group's measured value. This design may miss by another amount.", "this_stack": {"electron_barrier_ev": 2.435, "hole_barrier_ev": 4.087, "r2scan_gap_at_one_k_point_ev": 2.158}, "mean_of_all_stacks": {"electron_barrier_ev": 1.628, "hole_barrier_ev": 4.891, "percent_with_a_gap": 100.0}, "partly_crystallised": false, "strongest_bragg_peak_of_the_cations": 0.166, "closest_pair_across_without_hydrogen": {"atoms": "Se–Zn", "angstrom": 2.65}, "hydrogens_on_no_anion": 0, "oxygens_with_two_or_more_hydrogens": 0, "silicons_with_under_four_anions": 0, "quench_ps": 15.0, "structure_from_learned_potential": {"lattice_angstrom": [[11.424, 0.0, 0.0], [-5.712, 9.894, 0.0], [0.0, 0.0, 28.437]], "sites_fractional": [["W", 0.1708, 0.6613, 0.0571], ["Se", 0.8379, 0.3273, 0.9984], ["Se", 0.84, 0.3291, 0.115], ["W", 0.338, 0.9957, 0.0571], ["Se", 0.0061, 0.6617, 0.9977], ["Se", 0.0049, 0.6629, 0.1149], ["W", 0.1722, 0.1607, 0.0554], ["Se", 0.8381, 0.8275, 0.9973], ["Se", 0.8382, 0.8277, 0.1144], ["W", 0.3388, 0.4937, 0.0565], ["Se", 0.0051, 0.1612, 0.9972], ["Se", 0.0055, 0.1603, 0.1135], ["W", 0.5059, 0.8277, 0.0575], ["Se", 0.1728, 0.4956, 0.9982], ["Se", 0.1722, 0.4942, 0.115], ["W", 0.5061, 0.3278, 0.056], ["Se", 0.1727, 0.9944, 0.9973], ["Se", 0.1704, 0.995, 0.1149], ["W", 0.6722, 0.6613, 0.0561], ["Se", 0.3398, 0.3286, 0.9973], ["Se", 0.3392, 0.3262, 0.1137], ["W", 0.838, 0.9938, 0.0559], ["Se", 0.5047, 0.6616, 0.9984], ["Se", 0.5052, 0.6592, 0.1151], ["W", 0.6714, 0.1604, 0.057], ["Se", 0.3392, 0.8292, 0.9999], ["Se", 0.3379, 0.8282, 0.1154], ["W", 0.8399, 0.4963, 0.0563], ["Se", 0.5052, 0.1601, 0.9983], ["Se", 0.5057, 0.1627, 0.1154], ["W", 0.0051, 0.8284, 0.0559], ["Se", 0.673, 0.4951, 0.9976], ["Se", 0.6726, 0.4949, 0.1144], ["W", 0.0061, 0.328, 0.0561], ["Se", 0.6704, 0.9935, 0.9982], ["Se", 0.6729, 0.9945, 0.1155], ["Si", 0.3641, 0.9014, 0.3878], ["O", 0.9268, 0.9942, 0.2223], ["O", 0.239, 0.659, 0.4557], ["O", 0.8184, 0.9348, 0.4929], ["Si", 0.0222, 0.7523, 0.5292], ["O", 0.9401, 0.7595, 0.2286], ["Si", 0.9314, 0.6233, 0.2535], ["Si", 0.6752, 0.7253, 0.6867], ["Si", 0.9852, 0.9046, 0.2515], ["O", 0.2278, 0.5365, 0.3482], ["Zn", 0.123, 0.2891, 0.8377], ["Si", 0.5616, 0.6889, 0.4302], ["Si", 0.7434, 0.3639, 0.6687], ["Si", 0.0497, 0.7414, 0.8114], ["Zn", 0.6422, 0.3035, 0.8402], ["O", 0.1819, 0.0386, 0.3533], ["O", 0.8191, 0.4132, 0.7189], ["O", 0.6897, 0.7734, 0.5624], ["O", 0.2024, 0.2829, 0.2901], ["Si", 0.5199, 0.0762, 0.7682], ["O", 0.9452, 0.3383, 0.318], ["Si", 0.7532, 0.1279, 0.6207], ["O", 0.3128, 0.7267, 0.8979], ["O", 0.7143, 0.7994, 0.414], ["O", 0.4817, 0.3865, 0.7558], ["O", 0.4738, 0.6113, 0.3837], ["O", 0.6523, 0.1394, 0.5077], ["Si", 0.3802, 0.3011, 0.8088], ["Si", 0.8358, 0.8601, 0.5377], ["O", 0.4879, 0.3174, 0.8465], ["O", 0.6529, 0.1532, 0.3244], ["Zn", 0.0979, 0.5464, 0.3039], ["O", 0.8292, 0.3817, 0.8823], ["O", 0.3616, 0.6441, 0.8218], ["O", 0.0461, 0.2677, 0.2152], ["O", 0.1925, 0.1248, 0.5389], ["Si", 0.8011, 0.2188, 0.2967], ["Si", 0.5003, 0.0702, 0.3011], ["O", 0.8058, 0.0037, 0.7397], ["O", 0.0754, 0.2139, 0.4791], ["O", 0.953, 0.2425, 0.8522], ["O", 0.11, 0.4965, 0.8639], ["O", 0.9545, 0.7042, 0.8577], ["O", 0.3262, 0.236, 0.6873], ["Zn", 0.2764, 0.1558, 0.2923], ["O", 0.7096, 0.2144, 0.6563], ["Si", 0.1835, 0.0904, 0.6825], ["Si", 0.8606, 0.4952, 0.7663], ["Si", 0.8371, 0.9337, 0.4366], ["O", 0.7734, 0.2692, 0.2466], ["O", 0.1738, 0.4906, 0.2521], ["O", 0.7528, 0.5967, 0.5904], ["O", 0.8232, 0.8538, 0.6747], ["O", 0.5079, 0.5098, 0.559], ["O", 0.6015, 0.3715, 0.6732], ["Zn", 0.9575, 0.384, 0.2198], ["O", 0.462, 0.1788, 0.28], ["Si", 0.2105, 0.2017, 0.4898], ["Zn", 0.5426, 0.9715, 0.5451], ["O", 0.8374, 0.227, 0.5764], ["O", 0.5386, 0.4015, 0.2139], ["O", 0.9854, 0.5599, 0.4259], ["O", 0.6914, 0.6222, 0.7237], ["Zn", 0.6456, 0.355, 0.2537], ["O", 0.6248, 0.9948, 0.6032], ["O", 0.3824, 0.8244, 0.5274], ["O", 0.6613, 0.8634, 0.2468], ["Si", 0.8845, 0.0134, 0.6902], ["Si", 0.5031, 0.8158, 0.2573], ["O", 0.5641, 0.9854, 0.7383], ["Si", 0.6234, 0.5359, 0.7699], ["O", 0.4976, 0.954, 0.2667], ["O", 0.5915, 0.6399, 0.6417], ["Si", 0.1267, 0.6949, 0.439], ["O", 0.0959, 0.1975, 0.3885], ["O", 0.3449, 0.3457, 0.4936], ["O", 0.5593, 0.7178, 0.8846], ["Si", 0.9013, 0.3977, 0.4379], ["O", 0.627, 0.157, 0.8081], ["O", 0.7232, 0.4834, 0.7915], ["Zn", 0.6155, 0.1525, 0.4398], ["O", 0.1428, 0.9799, 0.264], ["O", 0.1069, 0.8988, 0.8012], ["Si", 0.0015, 0.2124, 0.4304], ["O", 0.8895, 0.7638, 0.5169], ["Si", 0.8125, 0.9593, 0.2658], ["Si", 0.1243, 0.0678, 0.3997], ["O", 0.6118, 0.8484, 0.8029], ["Si", 0.2402, 0.0025, 0.7721], ["O", 0.0471, 0.0887, 0.6998], ["Si", 0.9533, 0.3822, 0.8502], ["O", 0.7522, 0.3183, 0.418], ["O", 0.4081, 0.7932, 0.374], ["O", 0.277, 0.1537, 0.788], ["O", 0.9707, 0.6076, 0.5543], ["Si", 0.2396, 0.6459, 0.8499], ["O", 0.1955, 0.807, 0.3954], ["O", 0.7876, 0.5248, 0.2756], ["O", 0.9165, 0.4223, 0.8006], ["O", 0.7339, 0.3774, 0.5505], ["O", 0.9813, 0.5559, 0.2143], ["O", 0.1695, 0.0539, 0.628], ["O", 0.8285, 0.0913, 0.2908], ["O", 0.5872, 0.7778, 0.7147], ["Si", 0.3849, 0.6548, 0.3508], ["O", 0.9003, 0.3574, 0.4935], ["O", 0.8505, 0.4712, 0.6324], ["O", 0.3733, 0.9777, 0.3374], ["O", 0.3183, 0.3955, 0.2084], ["O", 0.9682, 0.6543, 0.765], ["O", 0.8568, 0.0981, 0.6514], ["O", 0.1756, 0.7169, 0.8191], ["O", 0.35, 0.574, 0.5141], ["O", 0.5534, 0.5758, 0.4672], ["O", 0.9783, 0.9459, 0.4181], ["O", 0.4115, 0.7395, 0.2117], ["Si", 0.7801, 0.2709, 0.5312], ["O", 0.4483, 0.0045, 0.4275], ["Zn", 0.1486, 0.869, 0.3224], ["O", 0.5, 0.1748, 0.7311], ["O", 0.8807, 0.8859, 0.2961], ["Si", 0.6312, 0.6276, 0.5879], ["O", 0.0039, 0.3479, 0.4157], ["Si", 0.6444, 0.9075, 0.7497], ["Si", 0.439, 0.5015, 0.5083], ["Si", 0.4748, 0.2864, 0.7076], ["Si", 0.3683, 0.7137, 0.4913], ["O", 0.9492, 0.9668, 0.574], ["O", 0.2048, 0.9877, 0.7165], ["Si", 0.1968, 0.3644, 0.2431], ["Si", 0.1075, 0.0063, 0.5763], ["O", 0.2246, 0.12, 0.4451], ["O", 0.2942, 0.3703, 0.822], ["Si", 0.5241, 0.7045, 0.8292], ["O", 0.0997, 0.7725, 0.4807], ["O", 0.8515, 0.0808, 0.4234], ["O", 0.053, 0.6874, 0.2965], ["O", 0.3637, 0.9789, 0.786], ["Zn", 0.1117, 0.3346, 0.3397], ["O", 0.1182, 0.8742, 0.5643], ["O", 0.4516, 0.7041, 0.2989], ["O", 0.5046, 0.7727, 0.4585], ["Si", 0.8277, 0.5127, 0.5803], ["O", 0.5717, 0.6023, 0.8074], ["H", 0.0044, 0.1686, 0.2144], ["H", 0.5959, 0.4977, 0.2106], ["H", 0.3315, 0.6536, 0.2195], ["H", 0.4077, 0.393, 0.214], ["H", 0.4997, 0.7351, 0.9037], ["H", 0.2647, 0.7452, 0.9219], ["H", 0.9023, 0.6132, 0.8692], ["H", 0.8234, 0.3569, 0.9156]]}, "structure_after_r2scan": {"lattice_angstrom": [[11.424, 0.0, 0.0], [-5.712, 9.894, 0.0], [0.0, 0.0, 28.437]], "sites_fractional": [["W", 0.2323, 0.6752, 0.0582], ["Se", 0.8985, 0.3416, 0.0003], ["Se", 0.8998, 0.3431, 0.1167], ["W", 0.3991, 0.0103, 0.0576], ["Se", 0.0664, 0.6755, 0.9988], ["Se", 0.0664, 0.6774, 0.1169], ["W", 0.233, 0.1754, 0.0565], ["Se", 0.8982, 0.8421, 0.9988], ["Se", 0.8992, 0.8421, 0.116], ["W", 0.3989, 0.5085, 0.0579], ["Se", 0.0653, 0.176, 0.9984], ["Se", 0.0679, 0.1743, 0.1156], ["W", 0.5665, 0.8425, 0.0589], ["Se", 0.2327, 0.5086, 0.9992], ["Se", 0.2333, 0.5089, 0.1172], ["W", 0.568, 0.3429, 0.0568], ["Se", 0.2327, 0.0082, 0.9982], ["Se", 0.2318, 0.0097, 0.1162], ["W", 0.7321, 0.6749, 0.0577], ["Se", 0.4004, 0.3436, 0.9981], ["Se", 0.4011, 0.3407, 0.1147], ["W", 0.8988, 0.0091, 0.0575], ["Se", 0.5653, 0.676, 0.9998], ["Se", 0.5655, 0.6742, 0.1172], ["W", 0.7306, 0.1735, 0.0585], ["Se", 0.4011, 0.8434, 0.0002], ["Se", 0.3985, 0.8441, 0.1167], ["W", 0.8996, 0.5111, 0.058], ["Se", 0.5667, 0.175, 0.9986], ["Se", 0.5648, 0.1765, 0.1168], ["W", 0.0661, 0.8424, 0.0572], ["Se", 0.7342, 0.5105, 0.9984], ["Se", 0.732, 0.5086, 0.1168], ["W", 0.0678, 0.3423, 0.0581], ["Se", 0.731, 0.0081, 0.9994], ["Se", 0.7335, 0.0088, 0.1175], ["Si", 0.3528, 0.8993, 0.3873], ["O", 0.9137, 0.9788, 0.2195], ["O", 0.2255, 0.6574, 0.4565], ["O", 0.8058, 0.9354, 0.4919], ["Si", 0.0102, 0.754, 0.5294], ["O", 0.9272, 0.7424, 0.2298], ["Si", 0.9195, 0.6127, 0.2593], ["Si", 0.6601, 0.7265, 0.6865], ["Si", 0.9706, 0.8905, 0.2503], ["O", 0.2147, 0.5344, 0.3432], ["Zn", 0.1057, 0.2817, 0.837], ["Si", 0.5468, 0.6869, 0.4302], ["Si", 0.7283, 0.3639, 0.6689], ["Si", 0.0324, 0.7386, 0.8108], ["Zn", 0.6286, 0.3026, 0.8442], ["O", 0.1695, 0.036, 0.3531], ["O", 0.8016, 0.4098, 0.7197], ["O", 0.6746, 0.7714, 0.5611], ["O", 0.1847, 0.2695, 0.2885], ["Si", 0.5056, 0.0778, 0.7689], ["O", 0.9315, 0.3281, 0.3122], ["Si", 0.7396, 0.1287, 0.6204], ["O", 0.286, 0.7196, 0.9016], ["O", 0.6994, 0.7978, 0.4136], ["O", 0.4652, 0.3868, 0.7563], ["O", 0.4551, 0.6055, 0.385], ["O", 0.6411, 0.1413, 0.507], ["Si", 0.3652, 0.2992, 0.8092], ["Si", 0.8212, 0.8596, 0.5368], ["O", 0.4737, 0.3163, 0.8465], ["O", 0.6412, 0.1453, 0.322], ["Zn", 0.1012, 0.5459, 0.2881], ["O", 0.81, 0.3692, 0.8841], ["O", 0.3438, 0.6448, 0.8247], ["O", 0.0277, 0.2648, 0.215], ["O", 0.173, 0.1247, 0.5377], ["Si", 0.787, 0.2086, 0.2925], ["Si", 0.4878, 0.0617, 0.299], ["O", 0.7911, 0.0024, 0.7403], ["O", 0.0611, 0.2163, 0.4769], ["O", 0.9356, 0.2364, 0.8499], ["O", 0.0899, 0.4907, 0.8648], ["O", 0.9266, 0.6972, 0.854], ["O", 0.3112, 0.2372, 0.6879], ["Zn", 0.2608, 0.146, 0.29], ["O", 0.6947, 0.2149, 0.6557], ["Si", 0.1687, 0.0917, 0.6822], ["Si", 0.8425, 0.4933, 0.767], ["Si", 0.8229, 0.9334, 0.4353], ["O", 0.7483, 0.2522, 0.2424], ["O", 0.2033, 0.492, 0.2469], ["O", 0.7391, 0.5966, 0.5901], ["O", 0.8093, 0.8542, 0.6751], ["O", 0.4935, 0.5074, 0.5594], ["O", 0.5864, 0.3718, 0.6735], ["Zn", 0.9172, 0.3603, 0.2095], ["O", 0.448, 0.1693, 0.2776], ["Si", 0.1946, 0.2027, 0.4885], ["Zn", 0.5312, 0.9742, 0.5435], ["O", 0.8253, 0.2277, 0.5763], ["O", 0.5283, 0.4011, 0.2136], ["O", 0.973, 0.5619, 0.4274], ["O", 0.6737, 0.6233, 0.7241], ["Zn", 0.626, 0.3444, 0.2537], ["O", 0.6119, 0.9958, 0.6023], ["O", 0.3699, 0.8258, 0.5275], ["O", 0.648, 0.8529, 0.2424], ["Si", 0.8697, 0.0135, 0.6907], ["Si", 0.4917, 0.8069, 0.2557], ["O", 0.5528, 0.9903, 0.7383], ["Si", 0.6068, 0.5369, 0.7706], ["O", 0.4839, 0.9443, 0.265], ["O", 0.5786, 0.6408, 0.6413], ["Si", 0.1153, 0.6961, 0.4394], ["O", 0.0809, 0.1964, 0.3864], ["O", 0.3295, 0.3461, 0.4935], ["O", 0.5484, 0.7217, 0.8849], ["Si", 0.8888, 0.3992, 0.4374], ["O", 0.6099, 0.1579, 0.8096], ["O", 0.7062, 0.4844, 0.7913], ["Zn", 0.6028, 0.1539, 0.4383], ["O", 0.1277, 0.9674, 0.2639], ["O", 0.0911, 0.8958, 0.7995], ["Si", 0.9866, 0.2123, 0.4278], ["O", 0.8772, 0.7645, 0.5165], ["Si", 0.7985, 0.9474, 0.2621], ["Si", 0.1106, 0.0682, 0.3984], ["O", 0.5925, 0.8471, 0.8025], ["Si", 0.2253, 0.0011, 0.7714], ["O", 0.0324, 0.089, 0.7004], ["Si", 0.9346, 0.3755, 0.8504], ["O", 0.7382, 0.3216, 0.4187], ["O", 0.392, 0.7873, 0.3742], ["O", 0.262, 0.152, 0.7881], ["O", 0.9591, 0.6099, 0.5553], ["Si", 0.2194, 0.6419, 0.8529], ["O", 0.1847, 0.8088, 0.3964], ["O", 0.7716, 0.5099, 0.2767], ["O", 0.8951, 0.4193, 0.8021], ["O", 0.7232, 0.3783, 0.5505], ["O", 0.9884, 0.5413, 0.2281], ["O", 0.1537, 0.0579, 0.6275], ["O", 0.8122, 0.0799, 0.2858], ["O", 0.5723, 0.7809, 0.7136], ["Si", 0.3712, 0.6507, 0.3498], ["O", 0.8894, 0.3574, 0.4931], ["O", 0.8362, 0.4725, 0.6331], ["O", 0.3631, 0.9742, 0.3367], ["O", 0.284, 0.3307, 0.2027], ["O", 0.9544, 0.6512, 0.764], ["O", 0.8415, 0.0986, 0.6522], ["O", 0.1559, 0.7129, 0.8215], ["O", 0.3383, 0.5756, 0.5151], ["O", 0.5411, 0.5762, 0.4681], ["O", 0.9644, 0.9462, 0.4172], ["O", 0.3949, 0.7229, 0.2124], ["Si", 0.7691, 0.2718, 0.5307], ["O", 0.4392, 0.0023, 0.4269], ["Zn", 0.1333, 0.8636, 0.3239], ["O", 0.4864, 0.1775, 0.7322], ["O", 0.8643, 0.8743, 0.294], ["Si", 0.6173, 0.6271, 0.5875], ["O", 0.987, 0.3471, 0.4135], ["Si", 0.6289, 0.9083, 0.7497], ["Si", 0.4252, 0.5012, 0.5085], ["Si", 0.46, 0.2874, 0.7081], ["Si", 0.3558, 0.7143, 0.4916], ["O", 0.932, 0.9654, 0.574], ["O", 0.1917, 0.989, 0.7155], ["Si", 0.1857, 0.3461, 0.2392], ["Si", 0.0912, 0.0079, 0.5758], ["O", 0.2103, 0.1214, 0.4441], ["O", 0.2781, 0.3675, 0.8225], ["Si", 0.5068, 0.7051, 0.8303], ["O", 0.0903, 0.7746, 0.4816], ["O", 0.8363, 0.0797, 0.4218], ["O", 0.0395, 0.6818, 0.3014], ["O", 0.3486, 0.9772, 0.7852], ["Zn", 0.0977, 0.3336, 0.3354], ["O", 0.1035, 0.876, 0.565], ["O", 0.4507, 0.7055, 0.3002], ["O", 0.4917, 0.7722, 0.4588], ["Si", 0.8154, 0.5136, 0.5805], ["O", 0.5524, 0.6017, 0.8077], ["H", 0.9866, 0.1668, 0.2115], ["H", 0.5777, 0.4985, 0.2159], ["H", 0.3223, 0.6311, 0.2219], ["H", 0.385, 0.3609, 0.2096], ["H", 0.4926, 0.7373, 0.9065], ["H", 0.23, 0.7189, 0.9272], ["H", 0.9248, 0.6434, 0.8803], ["H", 0.8061, 0.3427, 0.9169]]}, "definitions": "The barrier for holes is the channel's valence edge less the insulator's, and that for electrons is the insulator's conduction edge less the channel's. By our own rule, the glass's valence edge passes over one filled level for every 20 anions, which in oxides usually puts it 0.2 to 0.7 eV under the highest, and with nitrogen can put it further. Its conduction edge passes over up to as many empty levels that are spread over fewer than ten atoms.", "run_times": ["r²SCAN and HSE06 on the channel in our DFT code, 2 runs (3 to 12 atoms): 24 to 45 s each on 16 vCPUs (AMD EPYC, Intel Xeon).", "melt, quench and vibrations of the glass with PET-MAD, 6 runs (112 atoms): 1,899 to 2,480 s each on 4 vCPUs (AMD EPYC).", "r²SCAN relaxation of the glass in our DFT code, 6 runs (112 atoms): 128 to 332 s each on 16 vCPUs (AMD EPYC).", "levels of the glass in our DFT code, once with HSE06 and twice with dielectric-dependent PBE0, 6 runs (112 atoms): 210 to 525 s each on 16 vCPUs (AMD EPYC, Intel Xeon).", "melt and quench of the film with PET-MAD, 16 runs (152 atoms): 908 to 1,952 s each on 4 vCPUs (AMD EPYC, Intel Xeon).", "relaxation of the sheet on the film with PET-MAD and D3, 16 runs (188 atoms): 293 to 1,693 s each on 4 vCPUs (AMD EPYC, Intel Xeon).", "r²SCAN+rVV10 relaxation of the stack in our DFT code, 16 runs (188 atoms): 81 to 198 s each on 16 vCPUs (AMD EPYC, Intel Xeon)."]}